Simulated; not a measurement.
{"formula": "YFe4Al8", "space_group": "I4/mmm", "property": "surface energy and work function", "of": {"face": "(1 1 0)", "termination": "half a plane of Fe, with 2 Al at 0.98 Å beneath it as cut"}, "method": {"name": "r²SCAN on a slab", "program": "dft", "known_error": "In our r²SCAN tests on four faces of Fe and Ni, work functions were 0.25 to 1.0 eV too low, and Fe's mean surface energy matched measurement; other magnets' are untested."}, "notes": ["The slab was started in the crystal's magnetic order, and no other was tried at the face.", "The surface stress is rough: in our test on one face of a metal, it went from 0.8 to 1.9 N/m with the mesh and the thickness.", "The moments are sizes, for each element's outermost atoms, however deep those lie. Each is within a sphere whose radius is about 0.4 of its atom's shortest bond, so a change in that bond at the face changes the value by that alone.", "The cut leaves half of one plane on each side, and a face that ends in a whole plane can have very different values.", "The cut breaks 32.5 Al–Al (2.76 to 3.17 Å), 26.0 Fe–Al (2.52 to 2.64 Å) and 6.5 Y–Fe (3.33 Å) bonds per nm², for the two new faces together.", "The slab is bare and stoichiometric. A learned potential (PET-OMat) chose its cut and starting positions, from which r²SCAN relaxed it. A reconstruction may have been missed, and no other thickness was tried.", "The remaining notes are on the crystal's structure and ground state.", "r²SCAN can give a metal moments that are too large, or that the real one lacks, and can choose the wrong order."], "values": {"surface_energy_J_per_m2": 2.0, "work_function_eV": 4.23, "tensile_surface_stress_averaged_over_directions_N_per_m": 0.7, "outer_atoms_move_out_from_slab_middle_A": {"Fe": -0.15}, "moment_within_spheres_of_topmost_atoms_μB": {"Fe": 2.76}, "their_moment_within_spheres_in_the_crystal_μB": {"Fe": 2.01}}, "structure": {"cell": {"a": 8.718, "c": 4.997}, "sites": [["Y", "2a", 0, 0, 0], ["Fe", "8f", 0.25, 0.25, 0.25], ["Al", "8i", 0.3416, 0, 0], ["Al", "8j", 0.2776, 0.5, 0]], "relaxed_in": "r²SCAN", "starting_structure": "a calculated one from the Materials Project", "slab": {"atoms": 52, "thickness_A": 12.3, "surface_cell": {"a": 5.0, "b": 12.33, "gamma": 90.0}}}, "ground_state": {"method": "r²SCAN", "program": "dft", "energy_above_hull_meV_per_atom": 0, "magnetic_order": "ferromagnetic"}, "notes_on_the_results": {"notes": ["Another cut of this face gives 1.98 J/m², as the mean of its two sides.", "Another cut of this face gives 2.02 J/m², as the mean of its two sides."]}, "run_times": {"this_property": ["The learned potential PET-OMat, first guess at the structure, which DFT may not use (13 atoms): 8 s on 4 vCPUs (Intel Xeon).", "The learned potential PET-OMat, screening and relaxations of candidate slabs, 3 runs (at most 96 atoms): from 53 s (1 face) to 3.0 min (12 faces) on 16 vCPUs, summing to 4.8 min.", "r²SCAN relaxation in a fixed cell, 6 runs (spin-polarised, cell with vacuum): from 39 s (26 atoms, 64 k-points, 4 steps) to 3.6 min (26 atoms, 64 k-points, 5 steps) on 16 vCPUs, summing to 12 min.", "r²SCAN single point, 10 runs (spin-polarised): from 16 s (13 atoms, 11×11×11 k-mesh) to 3.1 min (26 atoms, 121 k-points, cell with vacuum) on 16 vCPUs, summing to 16 min.", "Together these used 8.8 vCPU-hours.", "These runs were for 6 cuts of its faces together."]}}